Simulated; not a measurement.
{"title": "Selective deposition: H₂ [hydrogen] on what MoCl₅ [molybdenum pentachloride] leaves on dried amorphous SiO₂, with strained, exposed Si and 1.4 free OH per nm²", "notation": "A star marks what is bound to the surface. Where an atom is called the face's, it may be the fragment's.", "series": [{"series": "Selective deposition: H₂ [hydrogen] on what MoCl₅ [molybdenum pentachloride] leaves on each surface", "what_changes": "the surface"}, {"series": "Selective deposition: H₂ [hydrogen] on what each precursor leaves on dried amorphous SiO₂, with strained, exposed Si and 1.4 free OH per nm²", "what_changes": "the precursor"}, {"series": "Selective deposition: each co-reactant on what MoCl₅ [molybdenum pentachloride] leaves on dried amorphous SiO₂, with strained, exposed Si and 1.4 free OH per nm²", "what_changes": "the co-reactant"}], "method": {"slab": "The slab was cut from a glass that the learned potential PET-MAD-S 1.6 quenched from the melt, and that r²SCAN+rVV10 relaxed to zero stress. Its lower part is held, and the cut bonds there are capped with H or OH. That potential chose which silanols to condense, and annealed the top, and r²SCAN+rVV10 then chose among several forms. It carries the product of the fastest first reaction that was found, MoCl₅ → MoCl₄* + Cl*, opening one of the face's Si–O bonds. For this record DFT relaxed all but the 34 held atoms of the slab's 101 (MoSi₂₉H₈O₅₈Cl₅), in a periodic cell of 12.05 by 12.04 Å at 91° (1.45 nm²) that is 27.5 Å high.", "dft": "Plane-wave PAW DFT, with a cutoff of 540 eV (around which the plane waves fade out), the Γ point alone, Gaussian smearing of 0.01 eV and a dipole correction. Each gas is one molecule in a box, at the same cutoff. Structures were converged on r²SCAN+rVV10's own forces, to 0.03 eV/Å unless a doubt says otherwise, by our optimiser, in which a learned potential only chooses the next point. Each energy is then a single point with a search for lower electronic states, magnetic ones included. The values in HSE06-D3(BJ), optB88-vdW and rev-vdW-DF2 are such single points on r²SCAN+rVV10's structures, and not those methods' own minima or saddles. ωB97M-V was run only where r²SCAN+rVV10 gives the slab a gap of over 1.2 eV in all the states concerned.", "search_for_poses": "The bound state is the lowest unreacted one that the searches for reactions met, so only places near the reacting sites were tried.", "search_for_reactions": "The sorts of reaction were chosen by rule, from the molecule's groups and the face's sites. Each was searched with the potential PET-MAD (PET-MAD-S 1.6, learned from r²SCAN without spin), with D3(BJ) added, from many docked starts at a few sites of each kind, by climbing from half-made bonds and by driving them. A second search with a learned potential proposed further paths. DFT followed the likeliest paths of the likeliest sorts, going by their tops and by how firmly their products are held. A product is its own path's, and a lower one may lie at another site. A saddle has a negative curvature in DFT, and was followed down on both sides. No barrier was searched for between the gas, the bound state and a path's own start. A lower path, or another reaction altogether, may exist.", "states": "All of these are r²SCAN+rVV10's, unless a key names another method. An atom's number is its place in the cell, and a bonded neighbour is any atom within about 1.3 times the sum of the covalent radii, which at a saddle can be a mere contact. Energies count from the surface before the step, with any arriving gas far away. An imaginary wavenumber is from DFT's curvature along a direction that the optimiser's model gave, so its size is a lower limit. Atoms' moments are Hirshfeld's. A slab's gap and edges are those of the whole thin slab at its k-points, surface states and underside included, so they aren't the material's own. Where a molecule has no bound empty level, its LUMO is a state of its box. The dipole is the whole cell's, and is positive where its positive end is on top. Lists of vibrations hold the other atoms still, and so can give a smaller imaginary one. Positions are those of the molecule and the atoms that hold it, with the vacuum along +z."}, "known_errors": ["This method's transition states missed our check against measurements: r²SCAN+rVV10 put 18 of 19, mostly of small molecules on silicon and metals, lower against the gas than experiments do, and was off by 0.38 eV on average (76% of their mean size, or 3.7 decades in a rate at 250 °C), and rev-vdW-DF2 by 0.30 eV (59%). A second check judged r²SCAN+rVV10's mean errors by pass marks that we fixed beforehand. Its measurements are mostly of small molecules, and its desorptions mostly of weakly bound ones, near 200 K. The 55 free-energy barriers to desorption from metals were 22% off, mostly too high, which passes, but is no better than guessing one value for all (rev-vdW-DF2 was 30% off, mostly too low, and misses). Without Au and Ag r²SCAN+rVV10's error is 32%, which would miss. The 31 on bare oxides and graphite were 18% off, which passes (rev-vdW-DF2 was 29% off, and misses). The 20 prefactors of desorption were 1.5 decades off, mostly too high, which only just passes, but is no better than guessing one value for all. The 16 free-energy barriers to a first reaction on metals were 26% off, mostly too low, which misses (rev-vdW-DF2 was 26% off, mostly too low, and misses). The 14 free-energy barriers to a layer's decomposition on metals were 51% off, mostly too high, which misses, and is no better than guessing one value for all (rev-vdW-DF2 was 50% off, and misses). The worst was four times too high, in a perfect layer that left its fragments no free site, and 3 more layers gave no value. The 10 chances that a precursor reacts at a collision were 4.2 decades off, too high in 8, which misses, and is no better than guessing one value for all (rev-vdW-DF2 was 4.0 decades off, too high in 8, and misses). About half of those references are our estimates from the dose that saturates a face, whereas the calculation is for its best site. The 12 chances that H₂ or CH₄ reacts at a collision with a metal were 1.6 decades off, too high in 12, which passes (rev-vdW-DF2 was 1.0 decades off, too high in 10, and passes). The 43 full layers' densities were 27% off, which misses. On metals the outcome was right for 42 of 43 molecules that react on heating, and 18 of 27 that leave whole, which misses. Another 5 of its slowest cases hadn't ended. No rate was checked for a precursor of Mo, Ru or Hf, on a native oxide, or for any precursor on a layer.", "In r²SCAN+rVV10, 39 bound states moved by 0.02 eV on average (1% of the binding), and by 0.2 eV at most. The tops of 34 fastest reactions moved by 0.11 eV (11% of the barrier): four were lower by 0.1 to 0.5 eV, and three were higher, the worst by 0.8 and 1.2 eV. Once a slower reaction's top fell by 0.5 eV, which made it the fastest. Both searches share their potentials and their rules for sites, so they can miss the same path.", "Outside the rates, energies are electronic ones, extrapolated to no smearing, with no zero-point, thermal or entropy terms and no spin–orbit coupling. They hold for this slab and coverage, and the slab's size wasn't varied for this case.", "The face is one ideal slab, without steps, defects or impurities other than any that its description names, and it carries one such molecule in each cell.", "These are calculated steps on ideal slabs, and no forecast of whether or where a film grows, even where the methods agree. A rule that we built on such steps called 22 of 50 published cases of selective deposition rightly (44%), where always saying “no selectivity” gets 25.", "The dried SiO₂ slab isn't in its lowest form. The values here count from the slab as it was prepared, unless they say otherwise."], "doubts": ["This is one patch of 1.5 nm² of one glass, whose sites differ from each other and from other patches'. It has strained small rings, and hollows about 5 Å deep. Its two silanols are a vicinal pair, with no hydrogen bond. One top Si is strongly flattened, and may be unusually reactive.", "Some of these results are doubtful; see the notes after them."], "binding": {"value": {"quantity": "adsorption energy, which is negative where it binds. With its sign turned it's the barrier to desorption, if none lies in the way of adsorption", "eV": {"r²SCAN+rVV10": -0.03, "HSE06-D3(BJ)": -0.04, "optB88-vdW": -0.04, "rev-vdW-DF2": -0.03}, "agreement": "The slab's 4 methods with dispersion agree on the sign, and span 0.01 eV."}, "held_by": "no bond or hydrogen bond, going by distances", "shortest_distances_Å": {"its H to the face's Cl": 3.36}, "states": {"the surface alone": {"bonded_neighbours_Å": {"Cl97": "Mo96 2.31", "Cl100": "Mo96 2.24"}, "bader_charges_e": {"Cl97": -0.47, "Cl100": -0.42}, "moments_muB": {"cell": 1.0, "Mo96": 0.77}, "gap_eV": {"r²SCAN+rVV10": 0.84, "HSE06-D3(BJ)": 2.05}, "band_edges_from_the_vacuum_eV": {"r²SCAN+rVV10": {"highest_filled": -6.66, "lowest_empty": -5.82}, "HSE06-D3(BJ)": {"highest_filled": -7.56, "lowest_empty": -5.52}}, "dipole_e_Å": -0.63}, "the free molecule": {"bonded_neighbours_Å": {"H102": "H103 0.74", "H103": "H102 0.74"}, "bader_charges_e": {"H102": 0.0, "H103": 0.0}, "homo_lumo_gap_eV": {"r²SCAN+rVV10": 10.91, "HSE06-D3(BJ)": 11.49}}, "the bound molecule": {"bonded_neighbours_Å": {"Cl97": "Mo96 2.31", "Cl100": "Mo96 2.24", "H102": "H103 0.74", "H103": "H102 0.74"}, "bader_charges_e": {"Cl97": -0.47, "Cl100": -0.42, "H102": 0.0, "H103": 0.0, "sum over the atoms from the gas": 0.0}, "moments_muB": {"cell": 1.0, "Mo96": 0.78}, "gap_eV": {"r²SCAN+rVV10": 0.84, "HSE06-D3(BJ)": 2.05}, "dipole_e_Å": -0.63}}, "vibrations": {"method": "r²SCAN+rVV10, harmonic, with imaginary wavenumbers written as negative", "moving_atoms": "H2", "zero_point_energy_less_the_reactants_eV": 0.03, "wavenumbers_per_cm": [4413, 151, 118, 85, 66, 49]}, "positions_Å": "Mo96 7.68 -1.67 16.74; Cl97 6.32 -0.20 17.88; Cl100 9.42 -0.96 17.96; H102 7.34 -2.38 20.87; H103 7.50 -1.69 20.65"}, "reactions": [{"sort": "transfer of its hydrogen to the fragment's Cl", "equation": "MoCl₄* + H₂ → MoHCl₃* + HCl", "reacting_bonds": {"where_the_path's_search_began": "at the grafted Mo, with the molecule's hydrogen going straight to the Cl", "bonds_to_form": ["H103–Cl97", "Mo96–H102"], "bonds_to_break": ["H102–H103"], "bonds_free_to_break_or_stay": ["Mo96–Cl97"]}, "outcome": "One saddle was found on the path.", "clusters": "A value “on a cluster” is the slab's in HSE06-D3(BJ), plus the named method's less HSE06-D3(BJ)'s on H3Cl4MoO, which is cut from each structure around the reacting atoms, with H on its 1 cut bonds. A gas is its own cluster. Those runs are the DFT code's, all-electron and scalar-relativistic, with the functionals in x2c-TZVPPall with added diffuse functions, and with no counterpoise correction. CCSD(T) is on restricted Hartree–Fock orbitals, with a frozen core and frozen natural orbitals, in x2c-TZVPPall, and MP2 adds the step to x2c-QZVPPall with diffuse functions, without extrapolating. Whatever the cluster leaves out, such as most of a molecule's binding by dispersion, stays the hybrid's. As a test of the cut, the change from r²SCAN+rVV10 to HSE06-D3(BJ) in the reaction energy differs by 0.00 eV between cluster and slab, or 0% of that value.", "values": [{"quantity": "barrier, from the bound molecule to the highest saddle", "eV": {"r²SCAN+rVV10": 0.93, "HSE06-D3(BJ)": 1.0, "optB88-vdW": 1.04, "rev-vdW-DF2": 0.99}, "agreement": "The slab's 4 methods with dispersion span 0.11 eV, or 12% of r²SCAN+rVV10's value."}, {"quantity": "energy of the highest saddle, from the reactants apart", "eV": {"r²SCAN+rVV10": 0.91, "HSE06-D3(BJ)": 0.95, "optB88-vdW": 1.01, "rev-vdW-DF2": 0.96}, "agreement": "The slab's 4 methods with dispersion agree on the sign, and span 0.10 eV, or 11% of r²SCAN+rVV10's value."}, {"quantity": "reaction energy with all the products on the surface, from the reactants apart", "eV": {"r²SCAN+rVV10": 0.72, "CCSD(T) on a cluster": 0.49, "HSE06-D3(BJ)": 0.51, "optB88-vdW": 0.78, "rev-vdW-DF2": 0.76, "ωB97M-V on a cluster": 0.42}, "agreement": "The slab's 4 methods with dispersion agree on the sign, and span 0.27 eV, or 38% of r²SCAN+rVV10's value."}, {"quantity": "reaction energy with the by-product in the gas, from the reactants apart", "eV": {"r²SCAN+rVV10": 0.88, "CCSD(T) on a cluster": 0.62, "HSE06-D3(BJ)": 0.65, "optB88-vdW": 0.94, "rev-vdW-DF2": 0.86, "ωB97M-V on a cluster": 0.56}, "agreement": "The slab's 4 methods with dispersion agree on the sign, and span 0.29 eV, or 33% of r²SCAN+rVV10's value."}, {"quantity": "desorption energy of the by-product, which includes the surface's relaxation afterwards, with no barrier searched for", "eV": {"r²SCAN+rVV10": 0.16, "CCSD(T) on a cluster": 0.13, "HSE06-D3(BJ)": 0.15, "optB88-vdW": 0.16, "rev-vdW-DF2": 0.1, "ωB97M-V on a cluster": 0.14}, "agreement": "The slab's 4 methods with dispersion agree on the sign, and span 0.06 eV, or 38% of r²SCAN+rVV10's value."}], "notes": ["Where two minima follow each other on the path, the saddle between them wasn't located. They can differ in conformation or in bonding.", "CCSD(T) on a cluster gave no energy for the saddle. The program warned that its cluster's electronic state or energy is doubtful.", "HSE06-D3(BJ)'s values, and those on a cluster that build on them, are less sure, since the program warned of the saddle (dispersion reference change).", "ωB97M-V on a cluster gave no energy for the saddle. The program warned that its cluster's electronic state or energy is doubtful."], "states": [{"state": "the path's start", "is": "a minimum", "energy_eV": -0.03, "lengths_Å": {"H103–Cl97": 3.36, "Mo96–H102": 4.21, "H102–H103": 0.74, "Mo96–Cl97": 2.31}, "bonded_neighbours_Å": {"Mo96": "O90 1.81, Cl98 2.24, Cl100 2.24, Cl97 2.31, Cl101 2.34", "Cl97": "Mo96 2.31", "H102": "H103 0.74", "H103": "H102 0.74"}, "bader_charges_e": {"Mo96": 2.22, "Cl97": -0.47, "H102": 0.0, "H103": 0.0, "sum over the atoms from the gas": 0.0}, "moments_muB": {"cell": 1.0, "Mo96": 0.78}, "gap_eV": {"r²SCAN+rVV10": 0.84, "HSE06-D3(BJ)": 2.05}, "dipole_e_Å": -0.63}, {"state": "intermediate 1", "is": "a minimum", "energy_eV": -0.02, "lengths_Å": {"H103–Cl97": 4.68, "Mo96–H102": 4.25, "H102–H103": 0.74, "Mo96–Cl97": 2.31}}, {"state": "the saddle", "is": "a saddle", "energy_eV": 0.91, "lengths_Å": {"H103–Cl97": 1.57, "Mo96–H102": 1.83, "H102–H103": 0.96, "Mo96–Cl97": 2.65}, "angles_deg": {"H102–H103–Cl97": 158, "Mo96–Cl97–H103": 50, "H103–H102–Mo96": 88, "Cl97–Mo96–H102": 64}, "imaginary_wavenumber_per_cm": 239, "bonded_neighbours_Å": {"Mo96": "O90 1.80, H102 1.83, H103 2.04, Cl101 2.27, Cl100 2.28, Cl98 2.30, Cl97 2.65", "Cl97": "H103 1.57, Mo96 2.65", "H102": "H103 0.96, Mo96 1.83", "H103": "H102 0.96, Cl97 1.57, Mo96 2.04"}, "bader_charges_e": {"Mo96": 2.17, "Cl97": -0.46, "H102": -0.23, "H103": 0.29}, "moments_muB": {"cell": 1.0, "Mo96": 0.79}, "gap_eV": {"r²SCAN+rVV10": 1.34, "HSE06-D3(BJ)": 2.58}, "dipole_e_Å": -0.54}, {"state": "the path's end", "is": "a minimum", "energy_eV": 0.72, "lengths_Å": {"H103–Cl97": 1.28, "Mo96–H102": 1.66, "H102–H103": 2.46, "Mo96–Cl97": 3.52}, "bonded_neighbours_Å": {"Mo96": "H102 1.66, O90 1.82, Cl101 2.25, Cl100 2.28, Cl98 2.31", "Cl97": "H103 1.28", "H102": "Mo96 1.66", "H103": "Cl97 1.28"}, "bader_charges_e": {"Mo96": 2.06, "Cl97": -0.27, "H102": -0.21, "H103": 0.3}, "moments_muB": {"cell": 1.0, "Mo96": 0.79}, "gap_eV": {"r²SCAN+rVV10": 1.32, "HSE06-D3(BJ)": 2.56}, "dipole_e_Å": -0.41}, {"state": "the surface after the step", "is": "a minimum", "lengths_Å": {"Mo96–H102": 1.67}, "bonded_neighbours_Å": {"Mo96": "H102 1.67, O90 1.81, Cl101 2.26, Cl100 2.28, Cl98 2.30", "H102": "Mo96 1.67"}, "bader_charges_e": {"Mo96": 2.05, "H102": -0.2}, "moments_muB": {"cell": 1.0, "Mo96": 0.79}, "gap_eV": {"r²SCAN+rVV10": 1.31, "HSE06-D3(BJ)": 2.54}, "band_edges_from_the_vacuum_eV": {"r²SCAN+rVV10": {"highest_filled": -6.24, "lowest_empty": -4.94}, "HSE06-D3(BJ)": {"highest_filled": -7.09, "lowest_empty": -4.55}}, "dipole_e_Å": -0.67}, {"state": "the leaving gas", "is": "a molecule of HCl", "lengths_Å": {"H103–Cl97": 1.28}, "bonded_neighbours_Å": {"Cl97": "H103 1.28", "H103": "Cl97 1.28"}, "bader_charges_e": {"Cl97": -0.29, "H103": 0.29}, "homo_lumo_gap_eV": {"r²SCAN+rVV10": 7.77, "HSE06-D3(BJ)": 8.29}}], "vibrations_at_its_top": {"method": "r²SCAN+rVV10, harmonic, with imaginary wavenumbers written as negative", "moving_atoms": "H2ClMo", "zero_point_energy_less_the_reactants_eV": 0.12, "wavenumbers_per_cm": [1904, 1593, 1156, 868, 668, 550, 320, 270, 198, 113, 79, -221]}, "positions_Å": {"the saddle": "O90 7.17 -0.97 15.20; Mo96 7.64 -1.83 16.72; Cl97 6.02 -0.03 17.79; Cl98 6.01 -3.45 16.86; Cl100 9.42 -0.83 17.73; Cl101 9.08 -3.29 15.74; H102 7.31 -2.02 18.51; H103 6.75 -1.25 18.45", "the surface after the step": "O90 7.19 -1.05 15.12; Mo96 7.48 -1.79 16.75; Cl98 5.88 -3.44 16.83; Cl100 8.72 -0.24 17.86; Cl101 9.16 -3.30 16.82; H102 6.52 -1.38 18.05"}}], "rates": {"about": "Rates are by transition-state theory, from each named method's energies on r²SCAN+rVV10's structures, with a value for each temperature. The spread is the range of the methods' logarithms. rev-vdW-DF2 and optB88-vdW are close kin, so their agreement shows little. Gases are ideal, with their translation, rigid rotation, symmetry number and spin. Calculated vibrations are r²SCAN+rVV10's harmonic ones, of the whole molecule and of the surface's light atoms that it engages. A small imaginary one counts as real, and any under 50 cm⁻¹ is raised to that. Every site is taken to cover 0.2 nm², to match the calculated one, to ignore its neighbours and to trap each molecule that strikes it while it's empty. Desorption follows from that by detailed balance. “At once” marks a constant over kT/h, about 10¹³ s⁻¹, where this theory fails and no spread is given. A reaction's rate is how fast an unreacted site is converted for good, if that were its only reaction. A product can fall back until its by-product leaves, or until a further step uses it up, which is assumed to take a second. Only the time that a site spends unreacted is counted, so a rate can exceed that step's. The rate includes the wait for a molecule, so it can't exceed the collisions, and methods that all reach that limit may still differ on the barrier. Tunnelling, other conformers and a weakly bound molecule's free gliding are left out, so the spread isn't the whole error. These are single steps on an ideal face, and not rates of growth.", "celsius": [150, 250, 350, 450], "gas_pressure_Pa": 10, "log10_collisions_with_a_site_per_second": [5.3, 5.2, 5.2, 5.1], "the_whole_molecule": {"vibrations": "calculated", "entropy_of_adsorption_J_per_mol_K_at_250_C_and_1_bar": -46, "desorption": {"log10_prefactor_per_second_at_250_C": 11.4, "log10_rate_constant_per_second": {"r²SCAN+rVV10": [12.1, 12.0, 11.9, 11.8], "rev-vdW-DF2": [12.0, 11.9, 11.8, 11.7], "optB88-vdW": [12.0, 11.9, 11.8, 11.7], "HSE06-D3(BJ)": [11.9, 11.8, 11.7, 11.7], "spread": [0.2, 0.2, 0.2, 0.1]}}, "log10_share_of_sites_taken_if_it_did_not_react": {"r²SCAN+rVV10": [-6.9, -6.8, -6.7, -6.6], "rev-vdW-DF2": [-6.8, -6.7, -6.7, -6.6], "optB88-vdW": [-6.7, -6.7, -6.6, -6.6], "HSE06-D3(BJ)": [-6.6, -6.6, -6.6, -6.5], "spread": [0.3, 0.2, 0.1, 0.1]}}, "reactions": [{"equation": "MoCl₄* + H₂ → MoHCl₃* + HCl", "vibrations": "calculated", "over_its_transition_state_from_the_bound_molecule": {"log10_prefactor_per_second_at_250_C": 8.7, "arrhenius_activation_energy_eV_at_250_C": {"r²SCAN+rVV10": 0.9, "rev-vdW-DF2": 0.96, "optB88-vdW": 1.01, "HSE06-D3(BJ)": 0.97}, "log10_rate_constant_per_second": {"r²SCAN+rVV10": [-2.0, 0.1, 1.4, 2.4], "rev-vdW-DF2": [-2.7, -0.5, 1.0, 2.0], "optB88-vdW": [-3.3, -1.0, 0.5, 1.7], "HSE06-D3(BJ)": [-2.8, -0.6, 0.9, 2.0], "spread": [1.3, 1.1, 0.9, 0.7]}}, "log10_reverse_rate_constant_per_second": {"r²SCAN+rVV10": [9.1, 9.4, 9.6, 9.7], "rev-vdW-DF2": [8.9, 9.2, 9.5, 9.6], "optB88-vdW": [8.6, 9.0, 9.3, 9.5], "HSE06-D3(BJ)": [6.0, 6.9, 7.5, 7.9], "spread": [3.1, 2.5, 2.1, 1.8]}, "desorption_of_its_by_product": {"log10_rate_constant_per_second": {"r²SCAN+rVV10": [12.9, "at once", "at once", "at once"], "rev-vdW-DF2": ["at once", "at once", "at once", "at once"], "optB88-vdW": [12.9, 13.0, "at once", 13.2], "HSE06-D3(BJ)": ["at once", "at once", "at once", "at once"]}}, "log10_chance_that_a_colliding_molecule_reacts_before_it_leaves": {"r²SCAN+rVV10": [-14.1, -11.9, -10.5, -9.4], "rev-vdW-DF2": [-14.8, -12.5, -10.9, -9.7], "optB88-vdW": [-15.3, -12.9, -11.3, -10.1], "HSE06-D3(BJ)": [-14.7, -12.4, -10.8, -9.7], "spread": [1.2, 1.0, 0.8, 0.7]}, "log10_rate_per_site_per_second": {"r²SCAN+rVV10": [-8.9, -6.7, -5.3, -4.2], "rev-vdW-DF2": [-9.5, -7.2, -5.7, -4.6], "optB88-vdW": [-10.1, -7.7, -6.1, -4.9], "HSE06-D3(BJ)": [-9.5, -7.2, -5.7, -4.6], "spread": [1.2, 1.0, 0.8, 0.7]}}]}, "notes_on_the_results": {"doubts": ["The fragment is taken as given. By r²SCAN+rVV10 at 250 °C and 10 Pa it forms at 10^4.1 s⁻¹ for each site.", "D3's coefficients for Mo switch near these structures, by a step of about 0.08 eV for each such atom, so HSE06-D3(BJ)'s values are less sure."]}, "run_times": ["r²SCAN+rVV10 relaxation, with the learned potential PET-MAD choosing the steps, 6 runs (101 to 103 atoms): 104 to 477 s each on 16 vCPUs (AMD EPYC, Intel Xeon).", "r²SCAN+rVV10 single point, with a search for lower electronic states, 10 runs (101 to 103 atoms): 98 to 263 s each on 16 vCPUs (AMD EPYC).", "r²SCAN+rVV10 relaxation of a molecule in the DFT code, with the learned potential PET-MAD choosing the steps, 2 runs (2 atoms): 13 to 18 s each on 8 vCPUs (AMD EPYC).", "r²SCAN+rVV10 single point of a molecule in the DFT code, with a search for lower electronic states, 2 runs (2 atoms): 12 to 18 s each on 8 vCPUs (AMD EPYC).", "search for the step's paths with the learned potential PET-MAD and D3(BJ) (103 atoms): 3,262 s on 16 vCPUs (AMD EPYC).", "first guesses at the step's saddles with the learned potential PET-MAD and D3(BJ) (103 atoms): 555 s on 16 vCPUs (AMD EPYC).", "searches for saddles and their ends with a learned potential, and not DFT, 3 runs (103 atoms): 10 to 25 s each on one shared H100.", "turning groups about their bonds, with no energies: 3 s on 4 vCPUs (Intel Xeon).", "checks of the proposed structures with the learned potential PET-MAD and D3(BJ) (103 atoms): 240 s on 8 vCPUs (AMD EPYC).", "r²SCAN+rVV10 search for saddles and their ends in the DFT code, with the learned potential PET-MAD choosing the steps (103 atoms): 4,428 s on 32 vCPUs (Intel Xeon).", "anneals by molecular dynamics, and relaxations with a learned potential, and not DFT (101 atoms): 55 s on one shared H100.", "rev-vdW-DF2 single point of a molecule in the DFT code, with a search for lower electronic states, 2 runs (2 atoms): 10 to 33 s each on 8 vCPUs (AMD EPYC).", "optB88-vdW single point of a molecule in the DFT code, with a search for lower electronic states, 2 runs (2 atoms): 10 to 32 s each on 8 vCPUs (AMD EPYC).", "HSE06-D3(BJ) single point of a molecule in the DFT code, with a search for lower electronic states, 2 runs (2 atoms): 9 to 34 s each on 8 vCPUs (AMD EPYC).", "rev-vdW-DF2 single point, with a search for lower electronic states (101 atoms): 100 s on 16 vCPUs (AMD EPYC).", "optB88-vdW single point, with a search for lower electronic states (101 atoms): 75 s on 16 vCPUs (AMD EPYC).", "HSE06-D3(BJ) single point, with a search for lower electronic states (101 atoms): 370 s on 16 vCPUs (Intel Xeon).", "rev-vdW-DF2 single points on 4 structures in the DFT code, with a search for lower electronic states (103 atoms): 299 s on 16 vCPUs (AMD EPYC).", "optB88-vdW single points on 4 structures in the DFT code, with a search for lower electronic states (103 atoms): 281 s on 16 vCPUs (AMD EPYC).", "HSE06-D3(BJ) single points on 4 structures in the DFT code, with a search for lower electronic states (103 atoms): 1,248 s on 16 vCPUs (AMD EPYC).", "r²SCAN+rVV10 force constants by finite differences in the DFT code, 6 runs (101 to 103 atoms): 150 to 915 s each on 16 vCPUs (AMD EPYC, Intel Xeon).", "r²SCAN+rVV10 force constants by finite differences in the DFT code, 2 runs (2 atoms): 25 to 38 s each on 8 vCPUs (AMD EPYC).", "single points of a molecule or a capped cluster in HSE06-D3(BJ), ωB97M-V, r²SCAN+rVV10, in a triple-zeta basis, in the DFT code, 7 runs (2 to 9 atoms): 3 to 41 s each on 8 vCPUs (AMD EPYC).", "CCSD(T) of a molecule or a capped cluster in a triple-zeta basis, with MP2 in a quadruple-zeta one, in the DFT code, 5 runs (7 to 9 atoms): 134 to 724 s each on 16 vCPUs (AMD EPYC, Intel Xeon).", "CCSD(T) of a molecule or a capped cluster in a triple-zeta basis, with MP2 in a quadruple-zeta one, in the DFT code, 2 runs (2 atoms): 3 to 5 s each on 8 vCPUs (AMD EPYC)."]}